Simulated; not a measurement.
{"series": "Loss of Et from MCp2Et as a radical, in the gas", "what_changes": "the central atom, M", "about": "These values are gathered from the members' own records, and the series may have further members that aren't given here. A pair of members is compared in the methods that have both. The methods disagree on it if two put it in opposite orders, each by more than any stated margin, and it's otherwise too close to tell if one is within that margin. Signs are counted likewise. A percentage is null where the mean size is within the margin. Agreement between methods doesn't show that they're right.", "quantities": [{"quantity": "the reaction's enthalpy at 298 K, in kJ/mol", "methods_and_checks": ["Single points, in Gaussian bases, on PBE0-D3(BJ) structures, with shared vibrational and spin–orbit terms. CCSD(T) is in a triple-zeta basis, with MP2's correction to quadruple zeta. A member may never have been made. The check that follows covers only the members that are marked as within it. On 30 measured transition metals' bond enthalpies (nearly all to F, Cl or methyl, and none of them to Zr or Hf), ωB97M-V is off by a mean of 18 kJ/mol (4.8%), and passes the marks that were set beforehand."], "members": [{"member": "ScCp2Et", "ωB97M-V": 244.6, "PBE0-D3(BJ)": 234.4, "r²SCAN-D4": 233.4, "ωB97M(2)": 258.8, "CCSD(T)": 261.0}, {"member": "YCp2Et", "note": "The DFT code warned of YCp2 in CCSD(T) (large singles), so that method's value is less sure.", "ωB97M-V": 285.9, "PBE0-D3(BJ)": 266.5, "r²SCAN-D4": 258.7, "ωB97M(2)": 275.3, "CCSD(T)": 280.7}, {"member": "LaCp2Et", "note": "CCSD(T) is unsure for LaCp2, whose T1 diagnostic is 0.070.", "ωB97M-V": 266.1, "PBE0-D3(BJ)": 243.1, "r²SCAN-D4": 231.3, "ωB97M(2)": 256.5, "CCSD(T)": 262.8}], "agreement": {"margin": 4.0, "all methods": {"on_each_member's_sign": {"agree": 3, "disagree": 0}, "on_each_pair's_order": {"agree": 2, "disagree": 0, "too_close_to_tell": 1}}, "PBE0-D3(BJ) against ωB97M-V": {"on_each_member's_sign": {"agree": 3, "disagree": 0}, "on_each_pair's_order": {"agree": 3, "disagree": 0}, "mean_difference": -17.5, "mean_absolute_difference_as_percent_of_the_mean_size": 6.6, "mean_absolute_difference_in_changes_between_members_as_percent_of_their_mean_size": 31.0}, "r²SCAN-D4 against ωB97M-V": {"on_each_member's_sign": {"agree": 3, "disagree": 0}, "on_each_pair's_order": {"agree": 2, "disagree": 0, "too_close_to_tell": 1}, "mean_difference": -24.4, "mean_absolute_difference_as_percent_of_the_mean_size": 9.2, "mean_absolute_difference_in_changes_between_members_as_percent_of_their_mean_size": 57.1}, "ωB97M(2) against ωB97M-V": {"on_each_member's_sign": {"agree": 3, "disagree": 0}, "on_each_pair's_order": {"agree": 2, "disagree": 0, "too_close_to_tell": 1}, "mean_difference": -2.0, "mean_absolute_difference_as_percent_of_the_mean_size": 4.3, "mean_absolute_difference_in_changes_between_members_as_percent_of_their_mean_size": 60.0}, "CCSD(T) against ωB97M-V": {"on_each_member's_sign": {"agree": 3, "disagree": 0}, "on_each_pair's_order": {"agree": 2, "disagree": 0, "too_close_to_tell": 1}, "mean_difference": 2.63, "mean_absolute_difference_as_percent_of_the_mean_size": 3.1, "mean_absolute_difference_in_changes_between_members_as_percent_of_their_mean_size": 52.3}}}, {"quantity": "the length of the bond that breaks, in Å", "methods_and_checks": ["Relaxed in PBE0-D3(BJ), in the DFT code. On 33 measured gas-phase bond lengths, PBE0-D3(BJ) is off by a mean of 0.009 Å (0.5%), and passes the marks that were set beforehand."], "members": [{"member": "ScCp2Et", "PBE0-D3(BJ)": 2.206}, {"member": "YCp2Et", "PBE0-D3(BJ)": 2.356}, {"member": "LaCp2Et", "PBE0-D3(BJ)": 2.484}]}]}